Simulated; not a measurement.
{"formula": "Na4BaCu3F12", "space_group": "Im-3", "property": "band gap", "method": {"name": "HSE06, without phonons or spin–orbit coupling", "program": "dft", "known_error": "In our tests on 44 magnetic insulators of 3d metals, HSE06 missed the measured gap, mostly an edge of absorption, by 0.7 eV on average, and was usually too wide."}, "notes": ["The least direct gap is taken within one spin.", "HSE06's band edges were sought on its k-mesh, at points where the ground state's bands lie at or near their edges, and where its own levels pointed to a narrower gap. So a place that symmetry doesn't fix is usually taken from those bands, and is only rough.", "Excitations within a partly filled d shell can absorb light far below this gap.", "Coordinates of k are in the reciprocal axes of the conventional cell.", "The remaining notes are on the crystal's structure and ground state.", "r²SCAN can choose the wrong magnetic order, or give one to a crystal that really has none."], "caution": "The crystal's structure or ground state is in some doubt; see the notes after the results.", "values": {"band_gap_eV": 5.49, "gap_type": "between opposite spins", "valence_top_at": "H", "conduction_bottom_at": "N", "least_direct_gap_eV": 5.93, "least_direct_gap_at": "near k = (0.24, 0, 0)", "sizes_of_the_largest_moments_within_atomic_spheres_μB": {"Cu": 0.81}}, "structure": {"cell": {"a": 8.019}, "sites": [["Na", "8c", 0.25, 0.25, 0.25], ["Ba", "2a", 0, 0, 0], ["Cu", "6b", 0, 0.5, 0.5], ["F", "24g", 0, 0.1576, 0.3237]], "relaxed_in": "r²SCAN", "starting_structure": "a calculated one from the Alexandria database"}, "ground_state": {"method": "r²SCAN", "program": "dft", "energy_above_hull_meV_per_atom": 25, "band_gap_eV": 2.58, "magnetic_order": "ferromagnetic", "kind_of_order_is_decided_in_this_method": false}, "notes_on_the_results": {"notes": ["The valence top is in the majority spin, and the conduction bottom in the other.", "The remaining notes are on the crystal's structure and ground state.", "Another structure of this formula, one from the Materials Project in space group Ia-3, lies 23 meV per atom below the crystal.", "The magnetic order is undecided, since the lowest states are too close to rank with confidence."]}, "run_times": {"this_property": ["HSE06 single point with band energies (20 atoms, 3×3×3 k-mesh, bands at 5 k-points, spin-polarised): 44 s on 16 vCPUs (Intel Xeon)."]}}